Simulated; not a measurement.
{"formula": "Sr2Co2Ge2C", "space_group": "C2/m", "property": "plasma frequency and Fermi velocity", "method": {"name": "r²SCAN", "program": "The DFT code and BoltzTraP2 26.3.1", "known_error": "In our tests on 28 metals, its plasma frequencies missed the measured ones by 13% in the median and were mostly too high, most of all in the magnets Fe and FeSn, at 1.7 and 2.6 times the measured."}, "notes": ["BoltzTraP2 interpolated the bands from 3017 irreducible k-points. The sums over the Fermi surface are at 300 K, without spin–orbit coupling, averaged over magnetic domains. The plasma frequency is Drude's, unscreened. All electrons are taken to have one mean free path λ, which isn't calculated. Correlations that make electrons heavier are left out.", "These are the figures of the magnetic order that is given, and can change much with that order.", "The remaining notes are on the crystal's structure and ground state.", "r²SCAN puts the magnetic metals Cr, Fe and Co too low in energy beside many of their compounds, so one that has been made can seem unstable, most of all where that element is among its competing phases.", "r²SCAN can give a metal moments that are too large, or that the real one lacks, and can choose the wrong order."], "caution": "The crystal's structure or ground state is in some doubt; see the notes after the results.", "structure": {"cell": {"a": 11.182, "b": 4.102, "c": 7.274, "beta": 127.02}, "sites": [["Sr", "4i", 0.4437, 0, 0.6944], ["Co", "4i", 0.1798, 0, 0.0733], ["Ge", "4i", 0.1937, 0, 0.7626], ["C", "2a", 0, 0, 0]], "relaxed_in": "r²SCAN", "starting_structure": "a calculated one from the Alexandria database"}, "values": {"plasma_frequency_eV": 2.26, "rms_fermi_velocity_1e5_m_per_s": 2.82, "resistivity_times_mean_free_path_1e-16_ohm_m2": 29.4, "lowest_plasma_frequency_eV": 1.79, "highest_plasma_frequency_eV": 2.47, "resistivity_times_mean_free_path_along_best_axis_1e-16_ohm_m2": 24.8, "resistivity_times_mean_free_path_along_worst_axis_1e-16_ohm_m2": 44.3}, "ground_state": {"method": "r²SCAN", "program": "dft", "energy_above_hull_meV_per_atom": 88, "magnetic_order": "antiferromagnetic"}, "notes_on_the_results": {"notes": ["The plasma frequency is 2.47 eV at 15° from the normal to the bc plane, 2.46 along b and 1.79 at 15° from c, with a root mean square of 2.26. On their own k-mesh, these sums have 0.47 states per eV and atom at the Fermi level.", "The resistivity times λ is 24.8 × 10⁻¹⁶ Ω m² at 18° from a, 25.6 along b and 44.3 at 18° from the normal to the ab plane, with a harmonic mean of 29.4.", "The remaining notes are on the crystal's structure and ground state.", "In its magnetic order, a distortion strains the crystal by up to 0.9% and shifts atoms by up to 0.04 Å, which is averaged out in the structure that is given."]}, "run_times": {"this_property": ["r²SCAN single point with band energies, 12 runs (14 atoms, 360 k-points, spin-polarised): from 85 s (bands at 152 k-points) to 2.7 min (bands at 604 k-points) on 16 vCPUs (AMD EPYC), summing to 26 min.", "BoltzTraP2, band interpolation and Boltzmann transport, 4 runs (14 atoms, 12 bands): from 3 s (152 irreducible k-points) to 63 s (3,017 irreducible k-points) on 4 vCPUs (AMD EPYC), summing to 78 s.", "Together these used 7.1 vCPU-hours."]}}